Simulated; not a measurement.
{"formula": "Mg4Ga5Al2", "space_group": "P2/m", "property": "Bader charges", "method": {"name": "r²SCAN, with Bader's analysis of the density", "program": "our DFT code", "known_error": "In our tests on over 100 crystals, our DFT code's and VASP's mean charges of an element differed by 0.01 e in the median, and by about 0.3 e at most, in perchlorates, where our DFT code's match a calculation with all the electrons."}, "notes": ["Sites are numbered by element in the order of the structure's list, and are given only where an element's atoms differ by 0.05 e or more.", "A Bader charge is not an oxidation state: in a salt it's usually smaller, and in an alloy it also counts how the atoms share the space.", "Our own script averages the atoms' charges, and gives any maximum of the density on a bond between two like atoms of a non-metal or metalloid to those atoms.", "Electrons between the atoms, as in an electride, count as an atom's unless the density has a maximum there."], "values": {"mean_charges_e": {"Mg": 1.54, "Ga": -1.01, "Al": -0.55}, "charges_of_unlike_sites_e": {"Ga1": -0.68, "Ga2": -1.07, "Ga3": -1.12}, "mean_basin_volumes_Å3": {"Mg": 6.5, "Ga": 25.9, "Al": 22.7}}, "structure": {"cell": {"a": 7.162, "b": 3.015, "c": 9.332, "beta": 94.7}, "sites": [["Mg", "2m", 0.2074, 0, 0.5607], ["Mg", "2m", 0.3289, 0, 0.1005], ["Ga", "1b", 0, 0.5, 0], ["Ga", "2n", 0.0687, 0.5, 0.2923], ["Ga", "2n", 0.3069, 0.5, 0.8329], ["Al", "2n", 0.4387, 0.5, 0.3628]], "relaxed_in": "r²SCAN", "starting_structure": "a calculated one from the Alexandria database"}, "ground_state": {"method": "r²SCAN", "program": "our DFT code", "energy_above_hull_meV_per_atom": 78, "magnetic_order": "none"}, "run_times": {"this_property": ["Our DFT code, r²SCAN single point with Bader charges (11 atoms, 440 k-points): 12 s on 16 vCPUs (AMD EPYC)."]}}